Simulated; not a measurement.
{"formula": "PdGa4", "space_group": "P-42_1c", "property": "orbital make-up of the electronic states", "method": {"name": "r²SCAN, with Löwdin's projections of the states", "program": "our DFT code", "known_error": "In our tests on 61 crystals, our DFT code and VASP agreed within 0.05 eV on a centre and 1 point on a share nine times in ten, but another choice of orbitals often changes a share by 10 to 60% of itself, and typically moves a centre by 0.1 eV, or by 0.3 for an early metal's d and 0.7 for a metal's p."}, "notes": ["Our DFT code projects the states on free atoms' orbitals, made orthogonal by Löwdin's method, and our own script averages over energy, so counts and shares are approximate.", "A shell's centre is the mean energy of the middle 80% of its filled states, over all its element's atoms, and its marks are the means around their 10% and 90% points. Its count includes its share of the bonds, so a formally empty shell has one too.", "Energies are from the Fermi level, and states are counted down to −12 eV, or −17 for Ga 4s and Ga 4p. A shell may have gaps between its marks, so its centre is a mean and needn't be a level. Weight in a distant band can pull a mark far out, and the centre too.", "Densities of states are of both spins, and are converged to about 5%, except beside narrow peaks and in dips. Those at the Fermi level are averaged over about 0.1 eV, so beside a steep edge they take in its tail.", "The rest of the states lies in shells that aren't named, such as most elements' outer s, or in no orbital, as between the atoms. Most metals' empty p shells aren't projected on, so their neighbours' counts and shares take in part of that weight."], "structure": {"cell": {"a": 5.086, "c": 6.566}, "sites": [["Pd", "2a", 0, 0, 0], ["Ga", "8e", 0.0969, 0.2575, 0.3436]], "relaxed_in": "r²SCAN", "starting_structure": "a calculated one from the Alexandria database"}, "values": {"filled_shells": {"Pd 4d": {"electrons_per_atom": 9.2, "centre_eV": -4.03, "lower_mark_eV": -5.7, "upper_mark_eV": -2.4}, "Ga 4s": {"electrons_per_atom": 1.2, "centre_eV": -6.01, "lower_mark_eV": -10.2, "upper_mark_eV": -1.2}, "Ga 4p": {"electrons_per_atom": 1.9, "centre_eV": -4.37, "lower_mark_eV": -9.2, "upper_mark_eV": -0.9}}, "states_at_the_fermi_level_per_eV_per_atom": 0.33, "mean_states_per_eV_per_atom_in_ranges_from_the_fermi_level": {"−1.5 to 0 eV": 0.3, "−0.3 to 0 eV": 0.34, "0 to 0.3 eV": 0.38, "0 to 1.5 eV": 0.37}, "shares_at_the_fermi_level_percent": {"Ga 4p": 53, "Ga 4s": 29, "Pd 4d": 14, "the rest": 4}, "states_at_the_fermi_level_per_eV_per_atom_of_its_element": {"Pd 4d": 0.24, "Ga 4s": 0.12, "Ga 4p": 0.22}}, "ground_state": {"method": "r²SCAN", "program": "our DFT code", "energy_above_hull_meV_per_atom": 113, "magnetic_order": "none"}, "notes_on_the_results": {"notes": ["Within 1.5 eV of the Fermi level the density of states, per eV and atom and averaged over about 0.1 eV, is highest (0.45) at the upper end of that range. Within 1.5 eV of the Fermi level it is lowest (0.21) at −1.15 eV."]}, "run_times": {"this_property": ["Our DFT code, r²SCAN single point with density of states (10 atoms, 294 k-points, 1,690-point k-mesh for the density of states): 28 s on 16 vCPUs (AMD EPYC)."]}}